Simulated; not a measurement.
{"formula": "Cs4BaF6", "space_group": "R-3c", "property": "band gap", "method": {"name": "HSE06, without phonons or spin–orbit coupling, but for the values that name the coupling", "program": "dft"}, "notes": ["HSE06's band edges were sought on its k-mesh, at points where the ground state's bands lie at or near their edges, and where its own levels pointed to a narrower gap. So a place that symmetry doesn't fix is usually taken from those bands, and is only rough.", "Coordinates of k are in the reciprocal axes of the conventional cell."], "values": {"band_gap_eV": 7.47, "gap_type": "indirect, but nearly direct", "valence_top_at": "near k = (0, 0.11, 1.23)", "conduction_bottom_at": "Γ", "least_direct_gap_eV": 7.48, "least_direct_gap_at": "Γ", "band_gap_with_spin_orbit_eV": 7.44}, "structure": {"cell": {"a": 11.637, "c": 14.596}, "sites": [["Cs", "6a", 0, 0, 0.25], ["Cs", "18e", 0.3561, 0, 0.25], ["Ba", "6b", 0, 0, 0], ["F", "36f", 0.0261, 0.1886, 0.3959]], "relaxed_in": "r²SCAN", "starting_structure": "a calculated one from the Alexandria database"}, "ground_state": {"method": "r²SCAN", "program": "dft", "energy_above_hull_meV_per_atom": 54, "band_gap_eV": 6.33, "magnetic_order": "none"}, "notes_on_the_results": {"notes": ["The gap with spin–orbit coupling is HSE06's, less the 0.03 eV that the coupling takes from the gap in r²SCAN on this structure."], "on_the_method": {"known_error": "In our tests on 19 halides to which it gave over 6 eV, HSE06 was 2 eV narrower than the measured gap on average."}}, "run_times": {"this_property": ["HSE06 single point with band energies (22 atoms, 3×3×3 k-mesh, bands at 4 k-points): 54 s on 16 vCPUs (Intel Xeon).", "r²SCAN+SOC single point with band energies (22 atoms, 3×3×3 k-mesh, with a search for the band edges over many further k-points): 16 s on 16 vCPUs (Intel Xeon).", "Together these used 19 vCPU-minutes.", "Of these, the runs added for a study of the band edges with spin–orbit coupling (methods run: r²SCAN+SOC) used 4.3 vCPU-minutes.", "A calculation may also rest on runs that weren't added for it."]}}